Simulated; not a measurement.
{"formula": "Ti5Mn4In", "space_group": "P4/mmm", "property": "electric field gradients and quadrupole couplings", "method": {"name": "r²SCAN", "program": "dft", "known_error": "In our tests on 74 crystals, none a known magnet or with a U, 83 quadrupole couplings lay typically 10% from the measured ones, but small ones can be far off, and in four salts with nearly degenerate d orbitals Fe's Mössbauer splittings were mostly 1.6 to 3 times too large."}, "notes": ["The gradients are for atoms at rest. Vzz is the tensor's principal value of largest size. A coupling is the size of eQVzz/h, for the isotope's tabulated quadrupole moment Q (Stone, IAEA, INDC(NDS)-0833, 2021). A site's number counts its element's sites in the structure's order.", "Spin–orbit coupling is left out, which can move the gradients at and beside In. In our tests it moved some heavy elements' by next to nothing, and Bi's in Bi₂Se₃ by over half.", "The gradients are those of the magnetic state, whose order, uneven filling of the orbitals or slight distortion can give a site a gradient or an asymmetry that the structure's symmetry forbids. Where it makes a site's atoms differ, the largest is given. An NQR line leaves out the hyperfine field of that order, which would split it.", "The remaining notes are on the crystal's structure and ground state.", "r²SCAN can give a metal moments that are too large, or that the real one lacks, and can choose the wrong order."], "caution": "The crystal's structure or ground state is in some doubt; see the notes after the results.", "values": {"sites": {"Ti1": {"Vzz_1e21_V_per_m2": 1.11, "asymmetry": 0.0, "isotope": "49Ti", "quadrupole_coupling_size_MHz": 6.65, "highest_NQR_line_MHz": 1.42}, "Ti2": {"Vzz_1e21_V_per_m2": -0.99, "asymmetry": 0.0, "isotope": "49Ti", "quadrupole_coupling_size_MHz": 5.93, "highest_NQR_line_MHz": 1.27}, "Ti3": {"Vzz_1e21_V_per_m2": 2.53, "asymmetry": 0.0, "isotope": "49Ti", "quadrupole_coupling_size_MHz": 15.1, "highest_NQR_line_MHz": 3.23}, "Mn1": {"Vzz_1e21_V_per_m2": -0.89, "asymmetry": 0.0, "isotope": "55Mn", "quadrupole_coupling_size_MHz": 7.12, "highest_NQR_line_MHz": 2.13}, "Mn2": {"Vzz_1e21_V_per_m2": 2.28, "asymmetry": 0.0, "isotope": "55Mn", "quadrupole_coupling_size_MHz": 18.2, "highest_NQR_line_MHz": 5.46}, "In": {"Vzz_1e21_V_per_m2": -1.94, "asymmetry": 0.0, "Vzz_axis": "along c", "isotope": "115In", "quadrupole_coupling_size_MHz": 36.2, "highest_NQR_line_MHz": 6.04}}}, "structure": {"cell": {"a": 3.052, "c": 15.793}, "sites": [["Ti", "1a", 0, 0, 0], ["Ti", "2g", 0, 0, 0.1944], ["Ti", "2g", 0, 0, 0.3722], ["Mn", "2h", 0.5, 0.5, 0.0945], ["Mn", "2h", 0.5, 0.5, 0.2889], ["In", "1d", 0.5, 0.5, 0.5]], "relaxed_in": "r²SCAN", "starting_structure": "a calculated one from the Open Quantum Materials Database"}, "ground_state": {"method": "r²SCAN", "program": "dft", "energy_above_hull_meV_per_atom": 28, "magnetic_order": "ferrimagnetic", "kind_of_order_is_decided_in_this_method": false}, "notes_on_the_results": {"notes": ["By Löwdin's projections, In's p orbital along the axis of Vzz holds 0.99 electrons, and the two across it 0.84 each on average. These counts move charge from anions to cations, so they compare only between sites with like neighbours, and to about 0.03 electron. In our tests an imbalance of under 0.2 electron followed the gradient poorly.", "At Ti1, Ti2, Ti3, Mn1 and Mn2, a coarser mesh of k-points may change the gradient by up to a quarter, or by 0.04 × 10²¹ V/m² where it is small.", "The remaining notes are on the crystal's structure and ground state.", "The magnetic order is undecided, since the lowest states are too close to rank with confidence."]}, "run_times": {"this_property": ["r²SCAN single point with electric field gradients, 2 runs (10 atoms, spin-polarised): 66 s (1,350 k-points) and 2.0 min (2,700 k-points) on 16 vCPUs (AMD EPYC).", "r²SCAN single point (10 atoms, 576 k-points, spin-polarised): 2.0 min on 4 vCPUs (AMD EPYC).", "Together these used 58 vCPU-minutes."]}}